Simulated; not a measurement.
{"formula": "GdRh2Si2", "space_group": "I4/mmm", "property": "electric field gradients and quadrupole couplings", "method": {"name": "r²SCAN", "program": "dft", "known_error": "In our tests on 74 crystals, none a known magnet or with a U, 83 quadrupole couplings lay typically 10% from the measured ones, but small ones can be far off, and in four salts with nearly degenerate d orbitals Fe's Mössbauer splittings were mostly 1.6 to 3 times too large."}, "notes": ["The gradients are for atoms at rest. Vzz is the tensor's principal value of largest size. A coupling is the size of eQVzz/h, for the isotope's tabulated quadrupole moment Q (Stone, IAEA, INDC(NDS)-0833, 2021).", "Spin–orbit coupling is left out, which can move the gradients at and beside Gd. In our tests it moved some heavy elements' by next to nothing, and Bi's in Bi₂Se₃ by over half.", "The gradient at Gd is less sure than the known error says: in our tests on three metals, Gd's was 0.4 to 1.6 times the measured one.", "The gradients are those of the magnetic state, whose order, uneven filling of the orbitals or slight distortion can give a site a gradient or an asymmetry that the structure's symmetry forbids. Where it makes a site's atoms differ, the largest is given. An NQR line leaves out the hyperfine field of that order, which would split it.", "The remaining notes are on the crystal's structure and ground state.", "r²SCAN can choose the wrong magnetic order in a metal."], "caution": "Some of these results are doubtful; see the notes after them.", "values": {"sites": {"Gd": {"Vzz_1e21_V_per_m2": -6.53, "asymmetry": 0.0, "Vzz_axis": "along c", "isotope": "155Gd", "quadrupole_coupling_size_MHz": 201, "highest_NQR_line_MHz": 100}, "Rh": {"Vzz_1e21_V_per_m2": -1.62, "asymmetry": 0.0}, "Si": {"Vzz_1e21_V_per_m2": 1.04, "asymmetry": 0.0}}}, "structure": {"cell": {"a": 4.049, "c": 10.022}, "sites": [["Gd", "2a", 0, 0, 0], ["Rh", "4d", 0, 0.5, 0.25], ["Si", "4e", 0, 0, 0.3765]], "relaxed_in": "r²SCAN", "starting_structure": "a calculated one from the Materials Project"}, "ground_state": {"method": "r²SCAN", "program": "dft", "energy_above_hull_meV_per_atom": 0, "magnetic_order": "antiferromagnetic"}, "notes_on_the_results": {"notes": ["At Rh and Si, a coarser mesh of k-points may change the gradient by up to a quarter, or by 0.04 × 10²¹ V/m² where it is small."]}, "run_times": {"this_property": ["r²SCAN single point with electric field gradients, 2 runs (10 atoms, spin-polarised): 40 s (1,152 k-points) and 54 s (2,352 k-points) on 16 vCPUs (AMD EPYC)."]}}